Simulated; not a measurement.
{"formula": "Nb6IrSb", "space_group": "Pm-3", "property": "relaxed structure and formation energy", "method": {"name": "r²SCAN", "program": "dft", "known_error": "On alloys and other crystals with few anions or none in our tests, it missed measured formation enthalpies by 0.05 eV per atom and volumes by 1.5% on average. Its competing phases and elements may have used any of our builds. Put on one zero, their energies agreed within 0.13 meV per atom in nine of ten, but about one magnetic run in fifty ended in another state."}, "notes": ["A learned potential took the relaxation's first steps, and DFT finished it. No distortion of lower symmetry was looked for, except any that an order of spins or orbitals brings, so the crystal may be unstable against one.", "The values with spin–orbit coupling rest on a further run, with no atom moved. All the others leave it out.", "The hull is built from a list of measured and predicted phases of these elements, in the same method. Most of those were relaxed by a learned potential and then loosely by DFT, which in a few left the potential's cell as it was.", "In our tests the cohesive energies of 22 transition metals missed by 0.4 eV per atom on average, and a compound carries its elements' errors in proportion.", "The states at the Fermi level are averaged over about 0.1 eV.", "The formation energy is relative to bcc Nb, fcc Ir and rhombohedral Sb.", "Our list of phases has no other structure of this formula, so none was compared."], "values": {"formation_energy_eV_per_atom": -0.332, "energy_above_hull_meV_per_atom": 93, "cohesive_energy_eV_per_atom": 6.37, "band_gap_eV": 0.0, "states_at_fermi_level_per_eV_per_atom": 1.11, "unenhanced_sommerfeld_coefficient_mJ_per_K2_per_mol_of_atoms": 2.62, "density_g_per_cm3": 10.2, "volume_Å3_per_atom": 17.74, "magnetic_order": "none", "formation_energy_with_spin_orbit_eV_per_atom": -0.341, "band_gap_with_spin_orbit_eV": 0.0, "states_at_fermi_level_with_spin_orbit_per_eV_per_atom": 0.98, "dimensions_of_bonding": 3, "is_polar": false, "nearest_neighbours_Å": {"Nb–Nb": 2.55, "Nb–Ir": 2.9, "Nb–Sb": 2.93}, "neighbours": {"Nb": "10 Nb (1 at 2.55, 1 at 2.67 and 8 at 3.19 Å), 2 Ir at 2.90 Å and 2 Sb at 2.93 Å", "Ir": "12 Nb at 2.90 Å [icosahedron]", "Sb": "12 Nb at 2.93 Å [icosahedron]"}, "lowest_mixture_of_other_formulas": [{"formula": "Nb3Ir", "space_group": "Pm-3n", "share_of_atoms": 0.5, "formation_energy_eV_per_atom": -0.487, "structure_is_from": "the Materials Project"}, {"formula": "Nb3Sb", "space_group": "Pm-3n", "share_of_atoms": 0.5, "formation_energy_eV_per_atom": -0.364, "structure_is_from": "the Materials Project"}], "energy_above_that_mixture_meV_per_atom": 93}, "structure": {"cell": {"a": 5.216}, "sites": [["Nb", "6f", 0.2444, 0, 0.5], ["Ir", "1a", 0, 0, 0], ["Sb", "1b", 0.5, 0.5, 0.5]], "relaxed_in": "r²SCAN", "before_relaxation": {"source": "a calculated one from the Open Quantum Materials Database", "space_group": "Pm-3", "cell": {"a": 5.243}, "sites": [["Nb", "6f", 0.2453, 0, 0.5], ["Ir", "1a", 0, 0, 0], ["Sb", "1b", 0.5, 0.5, 0.5]]}}, "notes_on_the_results": {"notes": ["No lower state came from starting with parallel or opposed spins."]}, "run_times": {"relaxation_and_ground_state": ["The learned potential PET-MAD, first guess at the structure, which DFT may not use (8 atoms): 13 s on 4 vCPUs (Intel Xeon).", "r²SCAN single point, 9 runs (8 atoms): from 9 s (686 k-points) to 22 s (250 k-points, spin-polarised, light settings) on 4 vCPUs, summing to 2.0 min.", "r²SCAN single point (16 atoms, 5×5×5 k-mesh, spin-polarised, light settings): 8 s on 16 vCPUs (AMD EPYC).", "r²SCAN relaxation (8 atoms, 250 k-points, 5 steps): 22 s on 4 vCPUs (Intel Xeon).", "r²SCAN single point with band energies (8 atoms, 432 k-points, bands at 100 k-points): 15 s on 4 vCPUs (Intel Xeon).", "r²SCAN single point with density of states (8 atoms, 128 k-points, 1,024-point k-mesh for the density of states): 14 s on 4 vCPUs (Intel Xeon).", "r²SCAN+SOC single point with density of states (8 atoms, 128 k-points, 1,024-point k-mesh for the density of states): 11 s on 16 vCPUs (AMD EPYC).", "Together these used 17 vCPU-minutes."]}}